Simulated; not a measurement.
{"formula": "CsI", "space_group": "Pm-3m", "property": "the electronic and static permittivities, Born charges and optical vibrations at Γ", "method": {"name": "the dielectric response, starting from the crystal as relaxed in r²SCAN+rVV10", "program": "our DFT code", "run_in": "r²SCAN+rVV10", "as_run": ["Our DFT code calculated the response to a field by perturbation theory in r²SCAN, and the vibrations at Γ from displacements in r²SCAN+rVV10, for the relaxed crystal."], "by_quantity": ["birefringence: r²SCAN, of the electrons alone, at long wavelengths; in size", "electronic permittivity: r²SCAN", "refractive index: r²SCAN, of the electrons alone, at long wavelengths"], "in_general": "Perturbation theory gives the electronic permittivity and, except in most magnets, the Born charges. Where it can't take the ground state's functional, another stands in. Harmonic vibrations give the ions' part. Against measurements, r²SCAN's electronic permittivity was typically 5% off (HSE06's 2%), at worst 31% high or 66% low, and the top frequency 3%. Across 120 crystals, r²SCAN's static permittivity was typically 4% off below 20, and 21% above. Our DFT code gives the electrons' response and force constants. A repeat uses VASP. Our own scripts take slopes where runs give only forces or Berry phases, impose symmetry and sum rules, find the modes, and apply Gonze and Lee's formulas."}, "notes": ["Our DFT code calculated the response to a field by perturbation theory in r²SCAN, and the vibrations at Γ from displacements in r²SCAN+rVV10, for the relaxed crystal."], "values": {"electronic_permittivity": "3.2 (in r²SCAN)", "static_permittivity": 6.3, "refractive_index": "1.789 (in r²SCAN)", "birefringence": "0 (in r²SCAN)", "lowest_optical_vibration_at_Γ_in_cm⁻¹": 65, "highest_vibration_at_Γ_without_the_longitudinal_shift_in_cm⁻¹": 65, "highest_vibration_at_Γ_with_the_longitudinal_shift_in_cm⁻¹": 92}, "structure": {"cell": {"a": 4.537}, "sites": [["Cs", "1a", 0, 0, 0], ["I", "1b", 0.5, 0.5, 0.5]], "relaxed_in": "r²SCAN+rVV10", "starting_structure": "a measured one from the Crystallography Open Database"}, "notes_on_the_results": {"notes": ["Electronic permittivity ε∞, with the ions held: 3.20. Well below the gap and above the vibrations, the mean gives a refractive index of 1.789.", "Born charges in e, as means over directions: Cs +1.29, I −1.29.", "Static permittivity, with the ions free and the cell held: 6.34. The ions' part comes from the vibration at 65 cm⁻¹, whose kinetic energy is 51% I and 49% Cs.", "Optical vibrations at Γ, without the longitudinal shift, in cm⁻¹: 65* (×3). Those marked * are infrared-active. With the field that a long polar wave brings, the highest frequency in any direction is 92 cm⁻¹."]}, "run_times": {"this_calculation": ["Our DFT code, r²SCAN+rVV10 finite-difference Γ-point phonons with their ground state (2 atoms, 5×5×5 k-mesh): 11 s on 4 vCPUs (Intel Xeon).", "Our DFT code, r²SCAN DFPT permittivity and Born charges with their ground state (2 atoms, 5×5×5 k-mesh, 6×6×6 k-mesh for the field's response in a reduced basis): 13 s on 4 vCPUs (Intel Xeon).", "Together these used 96 vCPU-seconds."]}}